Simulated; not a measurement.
{"molecule": "InCl3(OMe2)", "what": "The cross section and rate for the ionisation of trichloro(dimethyl ether)indium by electrons, with its polarisability, in the gas", "formula": "C2H6Cl3InO", "ligands": {"OMe2": "dimethyl ether"}, "about": "Each species is calculated as one molecule in vacuum, in its lowest form found. Molecules are chosen to fill series, and some have never been made.", "series": ["The ions of MCl3(OMe2), in the gas", "The ions of In(OMe2)X3, in the gas", "The ions of InCl3L (L neutral), in the gas"], "method": {"structure": "The lowest form found of the neutral, a singlet, from starts that the learned potential OrbMol-v2 proposed. It was relaxed in ωB97X-D3(BJ), in PySCF.", "cross_section": "The binary-encounter-Bethe (BEB) model of Kim and Rudd (Phys. Rev. A 50, 3954), a formula with no fitted constant, on the binding and kinetic energies of Hartree–Fock orbitals from PySCF 2.15.1. Those are in def2-TZVP. The level with the largest share (92%) of the orbital that ωB97X-D3(BJ)'s ion lacks is moved to ωB97M-V's vertical ionisation energy, as is any that lies above that, and the others keep Hartree–Fock's energies, which are often too deep. The rates depend strongly on those levels, so they're rougher than the peak. It's the total over all the ions that a collision gives, but leaves out excitation followed by autoionisation. Orbitals of like energies are listed together. Atoms beyond Ne have that basis uncontracted, and SBKJC core potentials, after Huo and Kim (Chem. Phys. Lett. 319, 576). Ionisation from those cores is left out.", "on_G₀W₀'s_levels": "The same sum, on ωB97X-D3(BJ)'s orbitals in that basis, with their binding energies from PySCF's G₀W₀ (density-fitted, by analytic continuation), and with no level moved. Each estimates a band of the photoelectron spectrum, without spin–orbit coupling, though beyond about 20 eV a real band often breaks up into satellites. Levels that DFT puts deeper than 40 eV only keep DFT's energies, and are marked so. A level's make-up is Löwdin's, in the free atoms' orbitals.", "dipole_and_polarisability": "ωB97M-V without its VV10 term, in PySCF, with all electrons in x2c-TZVPPall and diffuse functions. The polarisability is the electronic part alone, from the dipole in small static fields."}, "checks_against_measurements": ["On 13 measured peak cross sections of main-group molecules (etchants, CO2 and halides of Si, Ga, Ge and Sn), BEB on Hartree–Fock's levels is off by a mean of 1.54 Å² (20.6%), and it misses the limits that were set beforehand (20% in values, 50% in their differences, and 85% of those with the right sign). Its mean signed error is -9.8%, and its largest is 3.71 Å². Its differences between related molecules are 38% off, and 10 of the 11 that are clearly not zero have the right sign. On those 13, BEB on G₀W₀'s levels is off by 22.7%, and misses the limits too. On 7 more (alcohols, oxides of nitrogen and C2H2), which are too few to judge, the two are off by 12.5% and 20.6%, or 16.1% and 19.5% with a rough value for SiMe4.", "The rates, and the cross sections away from the peak, aren't checked.", "On 240 measured photoelectron bands up to 20 eV, of 50 small closed-shell molecules with no metal (matched in order), G₀W₀ is off by a mean of 0.24 eV (1.6%) and at most 1.0 eV, which passes the limit of 3% that was set beforehand. On 58 measured first bands of closed shells, many with heavy atoms, G₀W₀ is off by a mean of 0.15 eV (1.3%) and at most 0.5 eV, which passes the limit of 3% that was set beforehand. Radicals' aren't checked.", "On 16 measured polarisabilities (of hydrides, halides, three metallocenes and OsO4), ωB97M-V is off by a mean of 0.31 Å³ (3.6%), which passes the limit of 6% that was set beforehand, as do its trends. It had no case like this one, so this counts as unchecked."], "vertical_ionisation_energy_eV": {"ωB97M-V": 11.17, "PBE0-D3(BJ)": 10.63, "r²SCAN-D4": 10.23, "B2GP-PLYP-D3(BJ)": 11.13, "CCSD(T)": 11.21}, "Hartree–Fock_orbitals_[binding_eV,kinetic_eV,electrons]": [[12.1, 25.1, 6, "moved to the ionisation energy"], [12.3, 24.0, 4], [12.6, 24.2, 2], [13.3, 27.1, 2], [13.4, 23.6, 2], [13.8, 45.6, 2], [14.8, 37.6, 2], [15.9, 31.5, 4], [16.5, 28.2, 2], [19.1, 44.0, 2], [19.5, 38.4, 2], [20.0, 38.6, 2], [25.3, 43.9, 2], [27.8, 54.4, 2], [27.9, 48.7, 4], [28.5, 52.1, 2], [29.4, 121.7, 4], [30.3, 81.7, 6], [39.6, 68.5, 2], [98.9, 89.6, 6], [146.1, 59.6, 2], [308.2, 436.0, 4], [561.9, 794.4, 2]], "BEB_cross_section_Å²": {"12 eV": 0.283, "15 eV": 2.37, "20 eV": 6.64, "30 eV": 12.7, "50 eV": 18.1, "70 eV": 19.4, "100 eV": 19.0, "200 eV": 15.3, "500 eV": 9.18, "1000 eV": 5.61}, "its_peak": {"eV": 76, "Å²": 19.5}, "BEB_rate_coefficient_for_Maxwellian_electrons_m³_per_s": {"kT = 2 eV": {"value": 3.2e-16, "with_the_methods'_highest_and_lowest_ionisation_energies": [3.1e-16, 4.7e-16]}, "kT = 3 eV": {"value": 3.1e-15, "with_the_methods'_highest_and_lowest_ionisation_energies": [3.1e-15, 4e-15]}, "kT = 5 eV": {"value": 2.3e-14, "with_the_methods'_highest_and_lowest_ionisation_energies": [2.3e-14, 2.7e-14]}, "kT = 10 eV": {"value": 1.3e-13, "with_the_methods'_highest_and_lowest_ionisation_energies": [1.3e-13, 1.4e-13]}}, "on_G₀W₀'s_levels": {"G₀W₀_levels_[binding_eV,kinetic_eV,electrons,make-up]": [[11.4, 26.7, 2, "98% Cl 3p"], [11.5, 24.8, 8, "98% Cl 3p"], [11.8, 28.8, 2, "81% Cl 3p"], [12.3, 46.5, 2, "44% O 2p, 27% Cl 3p"], [12.6, 24.2, 2, "88% Cl 3p"], [12.7, 27.9, 2, "73% Cl 3p"], [13.8, 44.0, 2, "32% O 2p, 22% Cl 3p"], [15.0, 25.9, 2, "41% Cl 3p, 20% In 5s"], [15.1, 33.0, 2, "55% C 2p, 35% H 1s"], [15.7, 28.8, 2, "60% C 2p, 36% H 1s"], [17.8, 35.9, 2, "44% C 2p, 32% O 2p"], [17.8, 45.2, 2, "39% C 2p, 36% O 2p"], [18.2, 37.2, 2, "35% O 2p, 35% C 2p"], [22.8, 45.7, 2, "35% H 1s, 34% C 2s"], [23.8, 67.3, 4, "46% Cl 3s, 44% In 4d"], [24.5, 71.4, 2, "49% In 4d, 40% Cl 3s"], [24.9, 53.7, 2, "38% C 2s, 22% H 1s"], [25.6, 116.0, 4, "94% In 4d"], [25.9, 64.1, 6, "50% In 4d, 43% Cl 3s"], [33.8, 68.7, 2, "62% O 2s"], [86.4, 89.8, 6, "100% In 4p", "DFT's"], [129.5, 60.4, 2, "99% In 4s", "DFT's"], [282.0, 435.6, 4, "99% C 1s", "DFT's"], [525.5, 793.8, 2, "100% O 1s", "DFT's"]], "BEB_cross_section_Å²": {"12 eV": 0.32, "15 eV": 2.9, "20 eV": 7.69, "30 eV": 14.4, "50 eV": 20.2, "70 eV": 21.5, "100 eV": 21.0, "200 eV": 16.8, "500 eV": 10.0, "1000 eV": 6.12}, "its_peak": {"eV": 75, "Å²": 21.5}, "BEB_rate_coefficient_for_Maxwellian_electrons_m³_per_s": {"kT = 2 eV": 3.8e-16, "kT = 3 eV": 3.7e-15, "kT = 5 eV": 2.7e-14, "kT = 10 eV": 1.4e-13}, "agreement": "Its first level, at 11.36 eV, is 1% above ωB97M-V's vertical ionisation energy without its spin–orbit shift. Its peak is 10% above that on Hartree–Fock's levels, and its rate at kT = 3 eV is 19% above theirs."}, "in_ωB97M-V": {"dipole_moment_D": 5.29, "mean_polarisability_Å³": 15.9}, "atoms_in_ωB97X-D3(BJ)_Å": "In 0.000 0.000 0.000; Cl 1.969 -1.193 -0.288; Cl -0.757 1.240 -1.794; Cl -1.491 -0.795 1.573; C 1.425 1.255 2.483; O 0.939 1.645 1.189; C 1.867 2.464 0.459; H 1.628 2.158 3.078; H 2.339 0.650 2.378; H 0.633 0.664 2.959; H 1.386 2.725 -0.492; H 2.799 1.906 0.273; H 2.075 3.377 1.038", "run_times": ["ωB97X-D3(BJ) relaxations of a neutral species, with its vibrations, and its single points in four functionals and with spin–orbit coupling, and its ions at that structure, its Hartree–Fock orbitals and its dipole in small fields, in PySCF (13 atoms): 862 s on 8 vCPUs (AMD EPYC).", "ωB97X-D3(BJ) single points of a neutral and its cation, with the neutral's Hartree–Fock orbitals and G0W0 levels, in PySCF (13 atoms): 276 s on 8 vCPUs (Intel Xeon)."]}